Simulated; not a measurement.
{"formula": "TaTe2", "space_group": "R-3m", "property": "plasma frequency and Fermi velocity", "method": {"name": "r²SCAN+rVV10", "program": "The DFT code and BoltzTraP2 26.3.1", "known_error": "In our tests on 28 metals, its plasma frequencies missed the measured ones by 13% in the median and were mostly too high, most of all in the magnets Fe and FeSn, at 1.7 and 2.6 times the measured."}, "notes": ["BoltzTraP2 interpolated the bands from 290 irreducible k-points. The sums over the Fermi surface are at 300 K, without spin–orbit coupling. The plasma frequency is Drude's, unscreened. All electrons are taken to have one mean free path λ, which isn't calculated. Correlations that make electrons heavier are left out."], "values": {"plasma_frequency_eV": 3.96, "rms_fermi_velocity_1e5_m_per_s": 5.08, "resistivity_times_mean_free_path_1e-16_ohm_m2": 16.5, "lowest_plasma_frequency_eV": 1.98, "highest_plasma_frequency_eV": 4.64, "resistivity_times_mean_free_path_along_best_axis_1e-16_ohm_m2": 12.4, "resistivity_times_mean_free_path_along_worst_axis_1e-16_ohm_m2": 49.3}, "measured": ["Measured on TaTe2 (C2/m): plasma energy 2.83 eV (in the basal plane, 300 K, ab-plane reflectance)."], "structure": {"cell": {"a": 3.687, "c": 21.109}, "sites": [["Ta", "3a", 0, 0, 0], ["Te", "6c", 0, 0, 0.2479]], "relaxed_in": "r²SCAN+rVV10", "starting_structure": "a calculated one from the Alexandria database"}, "ground_state": {"method": "r²SCAN+rVV10", "program": "dft", "energy_above_hull_meV_per_atom": 41, "magnetic_order": "none"}, "notes_on_the_results": {"notes": ["The plasma frequency is 4.64 eV in the ab plane and 1.98 along c, with a root mean square of 3.96. On their own k-mesh, these sums have 0.64 states per eV and atom at the Fermi level.", "The resistivity times λ is 12.4 × 10⁻¹⁶ Ω m² in the ab plane and 49.3 along c, with a harmonic mean of 16.5.", "The remaining notes are on the crystal's structure and ground state.", "The crystal lies 41 meV per atom above another structure of this formula, one from the Materials Project in space group C2/m."]}, "run_times": {"this_property": ["r²SCAN+rVV10 single point with band energies, 3 runs (3 atoms, 578 k-points): from 11 s (bands at 132 k-points) to 18 s (bands at 320 k-points) on 4 vCPUs, summing to 44 s.", "BoltzTraP2, band interpolation and Boltzmann transport, 2 runs (3 atoms, 3 bands): 4 s (132 irreducible k-points) and 5 s (290 irreducible k-points) on 4 vCPUs (Intel Xeon).", "Together these used 3.5 vCPU-minutes."]}}